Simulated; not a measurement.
{"formula": "NaAg(CN)2", "space_group": "C2/c", "property": "band gap under pressure", "method": {"name": "r²SCAN, from cells of slightly less and more volume with the shape and atoms relaxed, at 0 K", "program": "dft", "known_error": "In our tests of r²SCAN on nine mostly stiff crystals without moments, the gap's dE/d ln V was on average 1.0 eV from the measured one and its dE/dP 7 meV per GPa, though a soft crystal's error per GPa can be many times that."}, "notes": ["The remaining notes are on the crystal's structure and ground state.", "The gap in r²SCAN is typically 20 to 30% too narrow, by our tests."], "caution": "Some of these results are doubtful; see the notes after them.", "structure": {"cell": {"a": 6.307, "b": 3.614, "c": 18.073, "beta": 86.91}, "sites": [["Na", "4e", 0, 0.642, 0.25], ["Ag", "4c", 0.25, 0.25, 0], ["C", "8f", 0.2031, 0.1758, 0.1113], ["N", "8f", 0.1781, 0.1378, 0.175]], "relaxed_in": "r²SCAN", "starting_structure": "a measured one from the Crystallography Open Database"}, "values": {"gap_slope_with_pressure_meV_per_GPa": null, "gap_slope_with_log_volume_eV": null, "least_direct_gap_slope_with_log_volume_eV": null, "hydrostatic_bulk_modulus_GPa": null}, "ground_state": {"method": "r²SCAN", "program": "dft", "energy_above_hull_meV_per_atom": 230, "band_gap_eV": 2.83, "magnetic_order": "none"}, "notes_on_the_results": {"notes": ["Under pressure the cell has a strain that costs next to nothing, so no slope is given.", "Its elastic constants didn't settle whether the structure is mechanically stable, and these results are for it with its symmetry kept.", "The remaining notes are on the crystal's structure and ground state.", "The crystal's relaxation moved far from the starting structure."]}, "run_times": {"this_property": ["r²SCAN relaxation in a fixed cell, 5 runs (12 atoms, 192 k-points): from 8 s (1 step) to 34 s (6 steps) on 16 vCPUs (Intel Xeon), summing to 1.9 min."]}}